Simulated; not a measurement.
{"series": "Loss of an alkene from OiPr in Hf(OiPr)Z3, in the gas", "what_changes": "the ligand Z, which stays", "about": "These values are gathered from the members' own records, and the series may have further members that aren't given here. A pair of members is compared in the methods that have both. The methods disagree on it if two put it in opposite orders, each by more than any stated margin, and it's otherwise too close to tell if one is within that margin. Signs are counted likewise. A percentage is null where the mean size is within the margin. Agreement between methods doesn't show that they're right.", "quantities": [{"quantity": "the reaction's enthalpy at 298 K, in kJ/mol", "methods_and_checks": ["Single points, in Gaussian bases, on PBE0-D3(BJ) structures, with shared vibrational and spin–orbit terms. CCSD(T) is in a triple-zeta basis, with MP2's correction to quadruple zeta. A member may never have been made. The check that follows covers only the members that are marked as within it. On 16 measured enthalpies of reductive elimination (of H2, CH4, SiH4 or a halogen, mostly from groups 13 and 14), ωB97M-V is off by a mean of 11 kJ/mol (3.7%), and passes the marks that were set beforehand."], "members": [{"member": "HfCl3(OiPr) (Z = Cl)", "ωB97M-V": 76.2, "PBE0-D3(BJ)": 87.1, "r²SCAN-D4": 82.0, "ωB97M(2)": 83.7, "CCSD(T)": 77.7}, {"member": "Hf(NMe2)3(OiPr) (Z = NMe2, dimethylamido)", "ωB97M-V": 69.0, "PBE0-D3(BJ)": 79.0, "r²SCAN-D4": 73.2, "ωB97M(2)": 73.3, "CCSD(T)": 68.9}, {"member": "Hf(OMe)3(OiPr) (Z = OMe, methoxo)", "ωB97M-V": 66.5, "PBE0-D3(BJ)": 76.7, "r²SCAN-D4": 71.5, "ωB97M(2)": 71.3, "CCSD(T)": 66.6}, {"member": "Hf(OiPr)4 (Z = OiPr, isopropoxo)", "ωB97M-V": 66.9, "PBE0-D3(BJ)": 76.8, "r²SCAN-D4": 71.7, "ωB97M(2)": 71.7}], "agreement": {"margin": 4.0, "all methods": {"on_each_member's_sign": {"agree": 4, "disagree": 0}, "on_each_pair's_order": {"agree": 3, "disagree": 0, "too_close_to_tell": 3}}, "PBE0-D3(BJ) against ωB97M-V": {"on_each_member's_sign": {"agree": 4, "disagree": 0}, "on_each_pair's_order": {"agree": 3, "disagree": 0, "too_close_to_tell": 3}, "mean_difference": 10.2, "mean_absolute_difference_as_percent_of_the_mean_size": 14.7, "mean_absolute_difference_in_changes_between_members_as_percent_of_their_mean_size": 10.3}, "r²SCAN-D4 against ωB97M-V": {"on_each_member's_sign": {"agree": 4, "disagree": 0}, "on_each_pair's_order": {"agree": 3, "disagree": 0, "too_close_to_tell": 3}, "mean_difference": 4.95, "mean_absolute_difference_as_percent_of_the_mean_size": 7.1, "mean_absolute_difference_in_changes_between_members_as_percent_of_their_mean_size": 16.0}, "ωB97M(2) against ωB97M-V": {"on_each_member's_sign": {"agree": 4, "disagree": 0}, "on_each_pair's_order": {"agree": 3, "disagree": 0, "too_close_to_tell": 3}, "mean_difference": 5.35, "mean_absolute_difference_as_percent_of_the_mean_size": 7.7, "mean_absolute_difference_in_changes_between_members_as_percent_of_their_mean_size": 30.8}, "CCSD(T) against ωB97M-V": {"on_each_member's_sign": {"agree": 3, "disagree": 0}, "on_each_pair's_order": {"agree": 2, "disagree": 0, "too_close_to_tell": 1}, "mean_difference": 0.5, "mean_absolute_difference_as_percent_of_the_mean_size": 0.8, "mean_absolute_difference_in_changes_between_members_as_percent_of_their_mean_size": 16.5}}}, {"quantity": "the saddle point's enthalpy over the separate reactants at 298 K, in kJ/mol", "methods_and_checks": ["Single points, in Gaussian bases, on PBE0-D3(BJ) structures, with shared vibrational and spin–orbit terms. CCSD(T) is in a triple-zeta basis, with MP2's correction to quadruple zeta. A member may never have been made. The check that follows covers only the members that are marked as within it. A check on 9 measured activation energies (of β-hydride elimination from alkyls of B, Al and Ga, and of the decay of SiH4, Si2H6 and GeH4) missed its marks, as only 5 gave a saddle in PBE0. With ωB97M-V added for such saddles, 9 of the same cases give one, and ωB97M-V is off by a mean of 10 kJ/mol (6.3%), and most on Si2H6, whose saddle lies under its products. Its changes between like molecules are 83% off, and too few are clear for a verdict."], "members": [{"member": "HfCl3(OiPr) (Z = Cl)", "ωB97M-V": 233.8, "PBE0-D3(BJ)": 231.4, "r²SCAN-D4": 215.3, "ωB97M(2)": 232.4, "CCSD(T)": 240.6}, {"member": "Hf(NMe2)3(OiPr) (Z = NMe2, dimethylamido)", "ωB97M-V": 270.1, "PBE0-D3(BJ)": 264.4, "r²SCAN-D4": 247.9, "ωB97M(2)": 269.6, "CCSD(T)": 275.2}, {"member": "Hf(OMe)3(OiPr) (Z = OMe, methoxo)", "ωB97M-V": 266.5, "PBE0-D3(BJ)": 260.7, "r²SCAN-D4": 243.9, "ωB97M(2)": 266.0, "CCSD(T)": 272.9}, {"member": "Hf(OiPr)4 (Z = OiPr, isopropoxo)", "ωB97M-V": 267.3, "PBE0-D3(BJ)": 261.9, "r²SCAN-D4": 244.4, "ωB97M(2)": 266.7}], "agreement": {"margin": 4.0, "all methods": {"on_each_member's_sign": {"agree": 4, "disagree": 0}, "on_each_pair's_order": {"agree": 3, "disagree": 0, "too_close_to_tell": 3}}, "PBE0-D3(BJ) against ωB97M-V": {"on_each_member's_sign": {"agree": 4, "disagree": 0}, "on_each_pair's_order": {"agree": 3, "disagree": 0, "too_close_to_tell": 3}, "mean_difference": -4.83, "mean_absolute_difference_as_percent_of_the_mean_size": 1.9, "mean_absolute_difference_in_changes_between_members_as_percent_of_their_mean_size": 9.6}, "r²SCAN-D4 against ωB97M-V": {"on_each_member's_sign": {"agree": 4, "disagree": 0}, "on_each_pair's_order": {"agree": 3, "disagree": 0, "too_close_to_tell": 3}, "mean_difference": -21.6, "mean_absolute_difference_as_percent_of_the_mean_size": 8.3, "mean_absolute_difference_in_changes_between_members_as_percent_of_their_mean_size": 12.4}, "ωB97M(2) against ωB97M-V": {"on_each_member's_sign": {"agree": 4, "disagree": 0}, "on_each_pair's_order": {"agree": 3, "disagree": 0, "too_close_to_tell": 3}, "mean_difference": -0.75, "mean_absolute_difference_as_percent_of_the_mean_size": 0.3, "mean_absolute_difference_in_changes_between_members_as_percent_of_their_mean_size": 2.6}, "CCSD(T) against ωB97M-V": {"on_each_member's_sign": {"agree": 3, "disagree": 0}, "on_each_pair's_order": {"agree": 2, "disagree": 0, "too_close_to_tell": 1}, "mean_difference": 6.1, "mean_absolute_difference_as_percent_of_the_mean_size": 2.4, "mean_absolute_difference_in_changes_between_members_as_percent_of_their_mean_size": 4.7}}}]}